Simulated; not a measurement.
{"title": "Na dissolved in Ta", "series": ["Guests in Ta, on the host's site", "Na in elemental metals, on the host's site"], "method": "Plane-wave PAW DFT in our DFT code, in a neutral periodic cell of the ideal crystal, of fixed size, at 0 K, with no zero-point energy or spin–orbit coupling. The learned potential PET-OMat-S 1.0 proposed starting structures, and gives none of the values. r²SCAN relaxed them with quicker settings: a 2×2×2 k-mesh, a smearing of 0.2 eV, coarser grids, larger cores for a host's late metals, and plane waves that fade out around 390 eV. r²SCAN's energies are single points at those structures, on a 5×5×5 mesh (interpolated from a coarser one) with that cutoff at 390 eV and a search for lower electronic and magnetic states, and are extrapolated from a smearing of 0.1 eV to none. PBEsol, RPBE and optB86b-vdW gave single points on the coarse mesh, with spin only where r²SCAN has moments and with those structures stretched to each one's own lattice, and take r²SCAN's correction for the mesh. Tantalum has 13 valence electrons.", "definitions": "A solution energy is that of putting one guest atom in the crystal, and is positive where that costs energy. The guest comes from body-centred cubic Na. A removed host atom joins the host. A relaxation volume is by how much the defect would swell a free crystal, from the cell's pressure. The strain energy is roughly what that swelling would take off the solution energy, and hasn't been taken off. A route's highest saddle includes the making of any vacancy, and so is its activation energy in equilibrium, along its easiest direction. Routes and sites that aren't listed aren't compared, and may be lower.", "known_errors": "These solution energies haven't been checked against measurements. In metals, solutes' activation energies by vacancies were on average 6% off the measured ones, and their differences 74%. That misses our mark for the differences. In tests, a final mesh 1.6 times as dense moved 9 solution energies by 0.03 eV on average (0.9% of their size, and 0.06 eV at most). Cells of twice the size moved 15 solution energies by 0.05 eV on average (1.4% of their size, and 0.19 eV at most). VASP in our DFT code's place moved 9 solution energies by 0.01 eV on average (0.3% of their size, and 0.03 eV at most).", "host": {"name": "Ta", "structure": "body-centred cubic", "space_group": "Im-3m (229)", "r²SCAN lattice constants, Å": [3.305, 3.305, 3.305], "r²SCAN bulk modulus, GPa": 201, "supercell": "108 sites, at least 14.02 Å from their images"}, "sites": {"on the Ta site": {"solution energy, eV": {"r²SCAN": 3.45, "PBEsol": 3.52, "RPBE": 3.36, "optB86b-vdW": 3.4}, "agreement": "r²SCAN, PBEsol, RPBE and optB86b-vdW put it from 3.36 to 3.52 eV, a spread of 5% of r²SCAN's value.", "in r²SCAN": {"guest's nearest atoms' distances, Å": {"Ta": [2.94, 2.94, 2.94, 2.94, 2.94, 2.94, 2.94, 2.94, 3.34, 3.34, 3.34, 3.34, 3.35, 3.35]}, "guest's Bader charge, e": 0.7, "guest's Bader volume, Å³": 7.1, "guest's moment, μB": 0.0, "relaxation volume, Å³": 3.3, "those distances in the perfect crystal, Å": {"Ta": [2.86, 2.86, 2.86, 2.86, 2.86, 2.86, 2.86, 2.86, 3.31, 3.31, 3.31, 3.31, 3.31, 3.31]}, "guest's distance from the site, Å": 0.0, "largest move of a host atom, Å": 0.08, "strain energy of the fixed cell, eV": 0.0, "atoms around the guest (x y z from it, Å)": "Ta 1.70 1.70 1.70; Ta -1.70 1.70 1.70; Ta -1.70 1.70 -1.70; Ta 1.70 -1.70 1.70; Ta 1.70 1.70 -1.70; Ta 1.70 -1.70 -1.70; Ta -1.70 -1.70 -1.70; Ta -1.70 -1.70 1.70; Ta 0.00 0.00 3.34; Ta 0.00 -3.34 0.00; Ta 0.00 3.34 0.00; Ta 0.00 0.00 -3.34; Ta -3.35 0.00 0.00; Ta 3.35 0.00 0.00"}}}, "compared": {"each route's highest saddle over the guest on its lowest site, eV": {"by vacancies": {"r²SCAN": 3.48, "PBEsol": 3.54, "RPBE": 3.2, "optB86b-vdW": 3.45}}}, "run_times": ["r²SCAN relaxation of the perfect supercell, in our DFT code (108 atoms): 93 s on 16 vCPUs (AMD EPYC).", "r²SCAN single points at the full cutoff, on the fine mesh with a search for lower electronic states, and on the coarse mesh, in our DFT code, 2 runs (108 atoms): 811 to 859 s each on 16 vCPUs (AMD EPYC).", "single points in PBEsol, RPBE, optB86b-vdW, in our DFT code, 2 runs (108 atoms): 147 to 610 s each on 8 vCPUs (AMD EPYC, Intel Xeon).", "relaxations of a reference crystal or molecule in each functional, in our DFT code, 4 runs (1 to 2 atoms): 5 to 18 s each on 8 vCPUs (AMD EPYC).", "a search for single sites' forms with the learned potential PET-OMat-S 1.0, which only proposes structures (108 atoms): 43 s on 4 vCPUs (Intel Xeon).", "r²SCAN relaxations of one site, in our DFT code (108 atoms): 278 s on 8 vCPUs (Intel Xeon)."]}